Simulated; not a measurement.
{"formula": "LiScVO4", "space_group": "Imma", "property": "magnetic ground state among collinear orders", "method": {"name": "r²SCAN+U (U = 1 eV on V)", "program": "dft", "known_error": "On oxides and halides with a U in our tests, it told rightly whether a magnet has a net moment or is an antiferromagnet in 158 of 184, missed measured ordered moments by 0.3 μB on average, and gave an order to 10 of 11 that really have none. Its competing phases and elements may have used any of our builds. Put on one zero, their energies agreed within 0.13 meV per atom in nine of ten, but about one magnetic run in fifty ended in another state."}, "notes": ["The moments are spins alone, and a site's is that within a sphere whose radius is about 0.4 of its atom's shortest bond.", "A U can give moments to a compound with one d electron that really has none, as it does the metal SrVO₃, and VO₂, whose ions really pair."], "caution": "Some of these results are doubtful; see the notes after them.", "structure": {"cell": {"a": 5.889, "b": 6.236, "c": 8.396}, "sites": [["Li", "4e", 0, 0.25, 0.6194], ["Sc", "4a", 0, 0, 0], ["V", "4c", 0.25, 0.25, 0.25], ["O", "8h", 0, 0.0349, 0.2456], ["O", "8i", 0.2356, 0.25, 0.0264]], "relaxed_in": "r²SCAN+U (U = 1 eV on V)", "starting_structure": "a calculated one from the Materials Project"}, "values": {"magnetic_order": "antiferromagnetic", "kind_of_order_is_decided_in_this_method": true, "net_moment_μB_per_formula_unit": 0.0, "site_moments_μB": {"V": [0.77, -0.77]}, "list_of_orders": [{"order": "spins opposed in half of the V–V pairs at 2.97 Å, half at 5.22 Å and all at 6.22 Å", "energy_meV_per_magnetic_atom": -4.0}, {"order": "the ground state's order (spins opposed in all of the V–V pairs at 2.97 Å, half at 5.22 Å and all at 6.22 Å)", "energy_meV_per_magnetic_atom": -3.9}, {"order": "spins opposed in half of the V–V pairs at 2.97 Å, half at 5.22 Å and none at 6.22 Å", "energy_meV_per_magnetic_atom": -3.8}, {"order": "spins opposed in all of the V–V pairs at 2.97 Å, none at 5.22 Å and none at 6.22 Å", "energy_meV_per_magnetic_atom": -3.7}, {"order": "parallel spins", "energy_meV_per_magnetic_atom": 0}]}, "ground_state": {"method": "r²SCAN+U", "program": "dft", "energy_above_hull_meV_per_atom": 68}, "notes_on_the_results": {"notes": ["By their coarse meshes of k-points, the list's energies can be several meV off.", "Spins are opposed in all of the V–V pairs at 2.94 Å.", "This is the lowest state found from nine collinear starts. The list's distances and energies, per V, are from rougher runs with fewer k-points, on the structure relaxed from parallel spins. With the two compared states relaxed and with the full k-points, this state lies 7.9 meV per V below parallel spins. The order that is lowest in the list ends 0.4 meV per V above this one. The list leaves out further states, from −3.6 up.", "The electrons with a U may settle in several states, and this is the lowest that a search found in this cell."]}}